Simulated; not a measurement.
{"material": "Au(001) on ZrO₂(100) (polar orthorhombic hafnia structure)", "family": "metal films on oxides and halides", "design": {"metal": "Au(001)", "substrate": "o-ZrO2(100)"}, "interface": "Au(001) on ZrO₂(100) (polar orthorhombic hafnia structure)", "metal_structure": "fcc", "model": "A clean film on a clean face, at 0 K. It is strained to a common cell with at least six of its atoms to a layer, and never to a smaller one or a multiple of that, even where the two lattices match, so it usually meets the face at many different sites. The work of adhesion is the work to part them, or twice the metal's surface energy if that is less. The contact angle follows from it by the Young–Dupré equation.", "method": "r²SCAN+rVV10 with PAW at 450 eV, in the DFT code. The learned potential PET-MAD searched for the face's reconstruction and the film's placing, and DFT relaxed the lowest that it found, with the ceramic's lower half held and the film's outer layers rigid. There is no dipole correction. Each material's crystal and surface energy, and an insulator's band edges, were calculated once beforehand, and aren't among this design's timed runs.", "check_against_measurements": {"summary": "The work of adhesion was compared with published wetting, mostly read at second hand (Harding 1970, Ogino 1973, Li 1992, Gladkikh 2015, and others). Nearly all is of liquid drops, whose works were divided by 0.78, the median ratio of the liquids' measured tensions to the calculated surface energies. On 46 pairs, changes were 0.73 J/m² off, against 0.84 for predicting none, but changes of substrate alone were no better than predicting none, and Fe, Co and Ni on silica came out about 1 J/m² too low. So the least change is supported only for a change of metal. A single contact angle, fitted to all pairs, does better, at 0.60. Pairs that reacted in the laboratory were left out, though some are allowed here, such as Ti on MgO. The angle was not scored, and the height and the barrier are unchecked. Three pairs that were found later, on Y₂O₃ and BaTiO₃, were missed by 0.4 to 0.6 J/m², and leave those figures nearly as they are. Only 16 of the listed crystals were compared, so the rest are unchecked, as are films of Sb, Bi and compounds.", "properties": {"work of adhesion": {"bar": "missed, with an error in a change of 0.73 J/m² where at most 0.45 was allowed, and 73% of signs right where 80% were needed", "least_change_taken_as_resolved": "0.8 J/m²"}}, "failed": {"a work of adhesion's change between two substrates": "an error in a change of 0.68 J/m², against a bar of 0.45 and 0.60 for predicting no change"}}, "known_limit": "The work to part is the strained film's, while the metal's surface energy is the unstrained one. The contact angle, the cap on the work of adhesion and any interface energy therefore mix the two, and may be biased where the strain changes the film's area by over 5%, as it does in this cell. The size of that bias wasn't calculated.", "work_of_adhesion_J_per_m2": 0.66, "work_to_part_J_per_m2": 0.66, "work_to_part_before_sides_relax_J_per_m2": 0.78, "work_to_part_by_PET_MAD_J_per_m2": 0.25, "given_back_as_sides_relax_J_per_m2": {"film": 0.02, "ceramic": 0.1}, "contact_angle_degrees": 122, "metal_surface_energy_J_per_m2": 1.39, "ceramic_surface_energy_mean_of_both_faces_J_per_m2": 1.82, "first_layer_above_highest_ceramic_atom_angstrom": 2.23, "first_layer_to_nearest_ceramic_atom": {"Au–O": {"least_angstrom": 2.4, "mean_angstrom": 2.79, "film_atoms": 13, "film_atoms_near_the_least": 6, "near_means_within_angstrom": 0.35}, "Au–Zr": {"least_angstrom": 3.03, "mean_angstrom": 3.55, "film_atoms": 13, "film_atoms_near_the_least": 2, "near_means_within_angstrom": 0.35}}, "in_the_top_angstrom_of_a_cell_of_the_bare_face": "2 O and 1 Zr", "area_angstrom2": 102.9, "film_principal_strains": [-0.0273, -0.0317], "angle_as_laid_between_film_shortest_in_plane_bond_and_face_shortest_repeat_degrees": 33.6, "k_mesh": [3, 3, 1], "electron_barrier_with_HSE06_edges_eV": 1.88, "ceramic_HSE06_gap_on_its_mesh_eV": 5.52, "barrier_range_over_the_middle_atoms_eV": 0.24, "barrier_definition": "The bulk's HSE06 conduction edge, lined up on the electrostatic potential at the slab's middle atoms, less the slab's r²SCAN+rVV10 Fermi level. The range is the span of those atoms' line-ups. That span is between single sites of a thin, relaxed slab, and isn't the mean's error. In 173 test designs the innermost atoms alone moved the mean by at most about 0.25 eV.", "bulk_HSE06_and_r2SCAN_edges_seconds_on_16_CPUs": 137, "crystals": ["ZrO₂ is indexed in Pca21, with a = 5.271 Å, b = 5.061 Å, c = 5.084 Å, as DFT relaxed it. It started from the Materials Project's entry mp-556605, which PET-MAD relaxed first."], "structure_relaxed_by_PET_MAD": {"cell_angstrom": [[10.123, 0.0, 0.0], [0.0, 10.169, 0.0], [0.0, 0.0, 29.76]], "elements": ["O", "O", "O", "O", "O", "O", "O", "O", "Zr", "Zr", "Zr", "Zr", "Zr", "Zr", "Zr", "Zr", "O", "O", "O", "O", "O", "O", "O", "O", "O", "O", "O", "O", "O", "O", "O", "O", "Zr", "Zr", "Zr", "Zr", "Zr", "Zr", "Zr", "Zr", "O", "O", "O", "O", "O", "O", "O", "O", "O", "O", "O", "O", "O", "O", "O", "O", "Zr", "Zr", "Zr", "Zr", "Zr", "Zr", "Zr", "Zr", "O", "O", "O", "O", "O", "O", "O", "O", "O", "O", "O", "O", "O", "O", "O", "O", "Zr", "Zr", "Zr", "Zr", "Zr", "Zr", "Zr", "Zr", "O", "O", "O", "O", "O", "O", "O", "O", "Au", "Au", "Au", "Au", "Au", "Au", "Au", "Au", "Au", "Au", "Au", "Au", "Au", "Au", "Au", "Au", "Au", "Au", "Au", "Au", "Au", "Au", "Au", "Au", "Au", "Au", "Au", "Au", "Au", "Au", "Au", "Au", "Au", "Au", "Au", "Au", "Au", "Au", "Au", "Au", "Au", "Au", "Au", "Au", "Au", "Au", "Au", "Au", "Au", "Au", "Au", "Au"], "positions_angstrom": [[5.091, 1.287, 5.5], [5.091, 6.371, 5.5], [0.03, 1.287, 5.5], [0.03, 6.371, 5.5], [2.5, 4.002, 5.714], [2.5, 9.087, 5.714], [7.562, 4.002, 5.714], [7.562, 9.087, 5.714], [1.214, 2.564, 6.45], [1.214, 7.648, 6.45], [6.276, 2.564, 6.45], [6.276, 7.648, 6.45], [3.838, 5.182, 6.616], [3.838, 0.098, 6.616], [8.9, 5.182, 6.616], [8.9, 0.098, 6.616], [2.753, 1.661, 7.29], [2.753, 6.746, 7.29], [7.814, 1.661, 7.29], [7.814, 6.746, 7.29], [0.113, 3.856, 7.591], [0.113, 8.94, 7.591], [5.174, 3.856, 7.591], [5.174, 8.94, 7.591], [0.116, 1.322, 8.09], [0.116, 6.406, 8.09], [5.177, 1.322, 8.09], [5.177, 6.406, 8.09], [2.794, 4.3, 8.458], [2.794, 9.384, 8.458], [7.855, 4.3, 8.458], [7.855, 9.384, 8.458], [3.843, 2.582, 9.055], [3.843, 7.666, 9.055], [8.905, 2.582, 9.055], [8.905, 7.666, 9.055], [1.164, 5.119, 9.337], [1.164, 0.035, 9.337], [6.225, 5.119, 9.337], [6.225, 0.035, 9.337], [2.177, 1.831, 9.902], [2.177, 6.916, 9.902], [7.238, 1.831, 9.902], [7.238, 6.916, 9.902], [4.868, 3.814, 10.425], [4.868, 8.898, 10.425], [9.93, 3.814, 10.425], [9.93, 8.898, 10.425], [4.868, 1.271, 10.615], [4.868, 6.356, 10.615], [9.93, 1.271, 10.615], [9.93, 6.356, 10.615], [2.196, 4.328, 11.118], [2.192, 9.423, 11.137], [7.251, 4.337, 11.129], [7.248, 9.434, 11.148], [1.184, 2.564, 11.674], [1.154, 7.659, 11.68], [6.247, 2.561, 11.674], [6.219, 7.655, 11.678], [3.863, 5.086, 11.959], [3.857, 0.024, 11.972], [8.918, 5.098, 11.963], [8.913, 0.035, 11.977], [2.82, 1.752, 12.578], [2.749, 6.78, 12.602], [7.895, 1.78, 12.575], [7.828, 6.812, 12.593], [0.12, 3.827, 12.958], [0.074, 8.913, 12.972], [5.189, 3.817, 12.967], [5.143, 8.903, 12.98], [0.124, 1.261, 13.505], [0.088, 6.361, 13.442], [5.189, 1.253, 13.493], [5.157, 6.355, 13.424], [2.766, 4.194, 13.742], [2.71, 9.28, 13.774], [7.842, 4.233, 13.781], [7.784, 9.312, 13.812], [3.831, 2.6, 14.376], [3.792, 7.672, 14.351], [8.892, 2.612, 14.389], [8.844, 7.679, 14.372], [1.215, 5.086, 14.56], [1.192, -0.026, 14.673], [6.267, 5.102, 14.584], [6.242, -0.009, 14.697], [2.49, 1.458, 15.296], [2.489, 6.501, 15.363], [7.503, 1.508, 15.276], [7.472, 6.571, 15.345], [5.039, 3.85, 15.552], [5.023, 8.753, 15.561], [0.07, 3.792, 15.544], [0.048, 8.702, 15.546], [12.739, 6.2, 17.808], [6.54, 7.015, 17.876], [4.168, 8.609, 17.842], [10.347, 7.77, 17.846], [8.009, 9.38, 17.854], [5.747, 10.96, 17.767], [3.417, 12.432, 17.904], [11.942, 10.117, 17.836], [9.647, 11.62, 17.807], [7.368, 13.227, 17.865], [5.015, 4.647, 17.844], [11.199, 13.979, 17.858], [8.849, 5.407, 17.896], [2.999, 4.274, 19.975], [6.897, 5.035, 20.03], [4.567, 6.595, 19.96], [10.814, 5.855, 19.986], [8.469, 7.401, 20.034], [6.122, 8.955, 20.022], [3.803, 10.512, 20.033], [12.383, 8.176, 19.974], [10.031, 9.735, 20.03], [7.683, 11.302, 20.03], [5.344, 12.862, 20.025], [11.575, 12.081, 20.037], [9.254, 13.644, 20.033], [12.754, 6.228, 22.21], [6.524, 7.01, 22.21], [4.188, 8.574, 22.21], [10.418, 7.792, 22.21], [8.082, 9.357, 22.21], [5.746, 10.921, 22.21], [3.41, 12.485, 22.21], [11.975, 10.139, 22.21], [9.639, 11.703, 22.21], [7.303, 13.268, 22.21], [4.967, 4.663, 22.21], [11.196, 14.05, 22.21], [8.86, 5.446, 22.21], [3.02, 4.272, 24.26], [6.914, 5.054, 24.26], [4.578, 6.619, 24.26], [10.807, 5.837, 24.26], [8.471, 7.401, 24.26], [6.135, 8.965, 24.26], [3.799, 10.53, 24.26], [12.364, 8.183, 24.26], [10.028, 9.748, 24.26], [7.692, 11.312, 24.26], [5.356, 12.876, 24.26], [11.586, 12.094, 24.26], [9.25, 13.659, 24.26]]}, "structure_relaxed_by_DFT": {"cell_angstrom": [[10.123, 0.0, 0.0], [0.0, 10.169, 0.0], [0.0, 0.0, 29.76]], "elements": ["O", "O", "O", "O", "O", "O", "O", "O", "Zr", "Zr", "Zr", "Zr", "Zr", "Zr", "Zr", "Zr", "O", "O", "O", "O", "O", "O", "O", "O", "O", "O", "O", "O", "O", "O", "O", "O", "Zr", "Zr", "Zr", "Zr", "Zr", "Zr", "Zr", "Zr", "O", "O", "O", "O", "O", "O", "O", "O", "O", "O", "O", "O", "O", "O", "O", "O", "Zr", "Zr", "Zr", "Zr", "Zr", "Zr", "Zr", "Zr", "O", "O", "O", "O", "O", "O", "O", "O", "O", "O", "O", "O", "O", "O", "O", "O", "Zr", "Zr", "Zr", "Zr", "Zr", "Zr", "Zr", "Zr", "O", "O", "O", "O", "O", "O", "O", "O", "Au", "Au", "Au", "Au", "Au", "Au", "Au", "Au", "Au", "Au", "Au", "Au", "Au", "Au", "Au", "Au", "Au", "Au", "Au", "Au", "Au", "Au", "Au", "Au", "Au", "Au", "Au", "Au", "Au", "Au", "Au", "Au", "Au", "Au", "Au", "Au", "Au", "Au", "Au", "Au", "Au", "Au", "Au", "Au", "Au", "Au", "Au", "Au", "Au", "Au", "Au", "Au"], "positions_angstrom": [[5.091, 1.287, 5.5], [5.091, 6.371, 5.5], [0.03, 1.287, 5.5], [0.03, 6.371, 5.5], [2.5, 4.002, 5.714], [2.5, 9.087, 5.714], [7.562, 4.002, 5.714], [7.562, 9.087, 5.714], [1.214, 2.564, 6.45], [1.214, 7.648, 6.45], [6.276, 2.564, 6.45], [6.276, 7.648, 6.45], [3.838, 5.182, 6.616], [3.838, 0.098, 6.616], [8.9, 5.182, 6.616], [8.9, 0.098, 6.616], [2.753, 1.661, 7.29], [2.753, 6.746, 7.29], [7.814, 1.661, 7.29], [7.814, 6.746, 7.29], [0.113, 3.856, 7.591], [0.113, 8.94, 7.591], [5.174, 3.856, 7.591], [5.174, 8.94, 7.591], [0.116, 1.322, 8.09], [0.116, 6.406, 8.09], [5.177, 1.322, 8.09], [5.177, 6.406, 8.09], [2.794, 4.3, 8.458], [2.794, 9.384, 8.458], [7.855, 4.3, 8.458], [7.855, 9.384, 8.458], [3.843, 2.582, 9.055], [3.843, 7.666, 9.055], [8.905, 2.582, 9.055], [8.905, 7.666, 9.055], [1.164, 5.119, 9.337], [1.164, 0.035, 9.337], [6.225, 5.119, 9.337], [6.225, 0.035, 9.337], [2.177, 1.831, 9.902], [2.177, 6.916, 9.902], [7.238, 1.831, 9.902], [7.238, 6.916, 9.902], [4.868, 3.814, 10.425], [4.868, 8.898, 10.425], [9.93, 3.814, 10.425], [9.93, 8.898, 10.425], [4.868, 1.271, 10.615], [4.868, 6.356, 10.615], [9.93, 1.271, 10.615], [9.93, 6.356, 10.615], [2.195, 4.334, 11.101], [2.189, 9.434, 11.128], [7.25, 4.344, 11.111], [7.245, 9.445, 11.14], [1.182, 2.564, 11.698], [1.137, 7.668, 11.705], [6.248, 2.559, 11.698], [6.203, 7.662, 11.698], [3.854, 5.092, 11.974], [3.842, 0.038, 11.994], [8.91, 5.103, 11.975], [8.898, 0.053, 12.003], [2.849, 1.792, 12.551], [2.751, 6.8, 12.589], [7.923, 1.82, 12.553], [7.836, 6.839, 12.573], [0.138, 3.847, 12.943], [0.067, 8.935, 12.96], [5.208, 3.836, 12.951], [5.131, 8.915, 12.957], [0.143, 1.275, 13.513], [0.093, 6.383, 13.408], [5.205, 1.26, 13.498], [5.164, 6.367, 13.407], [2.784, 4.215, 13.725], [2.705, 9.316, 13.783], [7.862, 4.256, 13.759], [7.788, 9.351, 13.825], [3.86, 2.623, 14.394], [3.814, 7.71, 14.356], [8.945, 2.655, 14.417], [8.843, 7.698, 14.372], [1.25, 5.143, 14.548], [1.195, -0.008, 14.74], [6.284, 5.116, 14.579], [6.269, 0.036, 14.767], [2.488, 1.517, 15.264], [2.51, 6.54, 15.34], [7.51, 1.6, 15.246], [7.479, 6.586, 15.321], [5.048, 3.882, 15.522], [5.063, 8.739, 15.532], [0.072, 3.894, 15.52], [0.086, 8.638, 15.518], [12.733, 6.194, 17.775], [6.507, 7.03, 17.792], [4.127, 8.599, 17.798], [10.348, 7.764, 17.78], [7.979, 9.388, 17.704], [5.716, 10.963, 17.646], [3.419, 12.449, 17.804], [11.938, 10.107, 17.717], [9.659, 11.616, 17.635], [7.372, 13.242, 17.781], [5.009, 4.669, 17.794], [11.215, 13.987, 17.794], [8.844, 5.42, 17.818], [3.003, 4.253, 19.889], [6.905, 5.029, 19.925], [4.572, 6.605, 19.882], [10.799, 5.845, 19.897], [8.464, 7.417, 19.909], [6.131, 8.967, 19.914], [3.798, 10.519, 19.932], [12.361, 8.189, 19.892], [10.01, 9.747, 19.908], [7.692, 11.295, 19.903], [5.355, 12.845, 19.912], [11.565, 12.068, 19.918], [9.25, 13.623, 19.912], [12.75, 6.218, 22.072], [6.521, 7.0, 22.072], [4.185, 8.564, 22.072], [10.414, 7.782, 22.072], [8.078, 9.347, 22.072], [5.742, 10.911, 22.072], [3.406, 12.475, 22.072], [11.972, 10.129, 22.072], [9.636, 11.693, 22.072], [7.3, 13.258, 22.072], [4.964, 4.653, 22.072], [11.193, 14.04, 22.072], [8.857, 5.436, 22.072], [3.017, 4.262, 24.122], [6.91, 5.044, 24.122], [4.574, 6.609, 24.122], [10.804, 5.827, 24.122], [8.468, 7.391, 24.122], [6.132, 8.955, 24.122], [3.796, 10.52, 24.122], [12.361, 8.173, 24.122], [10.025, 9.738, 24.122], [7.689, 11.302, 24.122], [5.353, 12.866, 24.122], [11.582, 12.084, 24.122], [9.246, 13.649, 24.122]]}, "run_times": ["search of a film's placings with PET-MAD (148 atoms): 130 s on 16 vCPUs (AMD EPYC).", "r²SCAN+rVV10 relaxation of a slab, 5 runs (52 to 148 atoms): 92 to 576 s each on 16 vCPUs (AMD EPYC, Intel Xeon).", "r²SCAN+rVV10 levels of a slab (148 atoms): 159 s on 16 vCPUs (AMD EPYC)."]}